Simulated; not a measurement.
{"formula": "SiO2", "space_group": "Fd-3m", "property": "dielectric response", "method": {"name": "r²SCAN perturbation theory, at 0 K", "program": "dft", "known_error": "In our tests against measurements, in r²SCAN, electronic permittivities of main-group and closed-shell compounds were typically 4% too high (65 crystals)."}, "notes": ["The indices and the reflectance, at normal incidence, hold well below the gap and above the vibrations, and the polarisability is by Clausius and Mossotti's relation.", "Tensors have x along a and y in the plane of a and b, and a Born tensor is that of the atom at its site's listed position, with a row for each direction of the field.", "The listed frequencies are harmonic, at Γ and transverse, with each degenerate set given once, and a negative one is imaginary. Stability away from Γ wasn't calculated.", "The remaining notes are on the crystal's structure and ground state.", "The gap in r²SCAN is typically 20 to 30% too narrow, by our tests."], "caution": "The crystal's structure or ground state is in some doubt; see the notes after the results.", "structure": {"origin_choice": 2, "cell": {"a": 7.401}, "sites": [["Si", "8a", 0.125, 0.125, 0.125], ["O", "16c", 0, 0, 0]], "relaxed_in": "r²SCAN", "starting_structure": "a calculated one from the Materials Project"}, "values": {"static_permittivity": null, "electronic_permittivity": 2.01, "ionic_permittivity": null, "refractive_index": 1.42, "principal_refractive_indices": [1.416, 1.416, 1.416], "birefringence": 0.0, "reflectance_below_the_gap": 0.03, "electronic_polarisability_Å3_per_formula_unit": 3.04, "static_permittivity_tensor": null, "electronic_permittivity_tensor": [[2.01, 0, 0], [0, 2.01, 0], [0, 0, 2.01]], "born_charges_e": [{"site": "Si", "mean": 3.47}, {"site": "O", "mean": -1.74, "tensor": [[-1.74, -0.71, -0.71], [-0.71, -1.74, -0.71], [-0.71, -0.71, -1.74]]}], "infrared_active_frequencies_cm-1": [433, 1137], "permittivity_that_each_adds": null, "other_optical_frequencies_cm-1": [-88, 364, 761, 1215], "highest_polar_longitudinal_frequency_cm-1": 1291}, "measured": ["Measured on SiO2 (amorphous): electronic permittivity 2.13.", "Measured on SiO2 (amorphous): electronic permittivity 2.25.", "Measured on SiO2 (α-quartz, P3121): electronic permittivity 2.4.", "Measured on SiO2 (P42/mnm): highest zone-centre phonon 966.2 cm⁻¹ (Raman).", "Measured: refractive index 1.479 (high cristobalite (cubic), at 589 nm).", "Measured: refractive index 1.466 (β-cristobalite, at 589 nm).", "Measured: refractive index 1.466 (high-temperature cristobalite (cubic), at 589 nm, high-temperature form).", "Measured on SiO2 (phase not stated): size of the birefringence 0.009.", "Measured on SiO2 (quartz, P3121): size of the birefringence 0.009 (approximate value).", "Measured on SiO2 (quartz, P3121): size of the birefringence 0.009 (amethyst quartz)."], "ground_state": {"method": "r²SCAN", "program": "dft", "energy_above_hull_meV_per_atom": 25, "magnetic_order": "none"}, "notes_on_the_results": {"notes": ["The static permittivity is too unsure to count as a result. A vibration at Γ is imaginary, at 88i cm⁻¹, so in r²SCAN the crystal would distort, unless zero-point motion or heat holds it. The ions' response holds only at a minimum. Moving the atoms along the vibration at 88i cm⁻¹ would lower the space group to I-42d, R32 or Ima2, or further, depending on how its components are combined. As calculated, the static permittivity would be 3.65.", "The lowest optical vibration's kinetic energy is 100% O, and the highest one's 100% O.", "The structure's symmetry forbids piezoelectricity.", "The remaining notes are on the crystal's structure and ground state.", "The crystal lies 25 meV per atom above another structure of this formula, a measured one (COD 9005017) in space group P3_221."]}, "run_times": {"this_property": ["r²SCAN DFPT Γ-point phonons, permittivity and Born charges with their ground state (6 atoms, 5×5×5 k-mesh, 5×5×5 k-mesh for the density and further k-points of its own for the field's response): 15 s on 4 vCPUs (AMD EPYC)."]}}